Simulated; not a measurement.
{"formula": "PbWO4", "space_group": "I4_1/a", "property": "relaxed structure and ground state", "method": {"name": "AM05", "program": "VASP 6.6.1", "in_general": "The crystal is relaxed with density functional theory in VASP, a plane-wave PAW code, using AM05, a GGA functional, with spin. DFT starts from a learned potential's guess (PET-MAD or PET-OMat) where that lies near the starting structure, and from the starting structure too where the guess goes far. A few collinear magnetic orders are tried wherever a moment survives, and the relaxation keeps the starting symmetry unless such an order lowers it. All this is at 0 K, for perfectly ordered crystals, without zero-point energy, spin–orbit coupling, a Hubbard U or long-range dispersion forces. VASP gives the energies, forces and stresses, and our own optimiser moves the atoms and the cell, with the stress corrected for the finite cutoff.", "caveats": ["Spin–orbit coupling, which is left out, may narrow this gap. In our tests on 186 insulators with lead, pooled over methods from PBE and r²SCAN to hybrids and G₀W₀, it took 0.3 eV off the gap in the median, and up to 1.4."]}, "structure": {"origin_choice": 2, "cell": {"a": 5.482, "c": 12.049}, "sites": [["Pb", "4a", 0, 0.25, 0.125], ["W", "4b", 0, 0.25, 0.625], ["O", "16f", 0.1413, 0.0175, 0.7072]], "relaxed_in": "AM05", "starting_structure": "a measured one from the Crystallography Open Database", "before_relaxation": {"space_group": "I4_1/a", "origin_choice": 2, "cell": {"a": 5.432, "c": 12.048}, "sites": [["Pb", "4a", 0, 0.25, 0.125], ["W", "4b", 0, 0.25, 0.625], ["O", "16f", 0.1416, 0.0158, 0.7092]]}}, "values": {"volume_Å3_per_atom": 15.09, "density_g_per_cm3": 8.35, "band_gap_eV": 3.3, "least_direct_gap_eV": 3.4, "magnetic_order": "none"}, "measured": ["Measured at 290 K: a = 5.432 Å and c = 12.048 Å (Chipaux et al., Journal of Alloys and Compounds, 2001; COD 9009813). The relaxed volume is 1.9% larger. In the measured cell, the relaxed fractional coordinates put every atom within 0.03 Å of its measured place."], "notes_on_the_results": {"notes": ["Relaxed PbWO₄: space group I4_1/a, 12 atoms in the primitive cell, 15.09 Å³ per atom, 8.35 g/cm³", "Neighbours: Pb has 8 O (4 at 2.62 and 4 at 2.65 Å) [PbO₈ triangular dodecahedron]. W has 4 O at 1.79 Å [WO₄ tetrahedron]. O has 1 W at 1.79 Å and 2 Pb at 2.62 and 2.65 Å. The shortest Pb–W distance is 3.88 Å.", "Elemental O couldn't be calculated in AM05, so there is no formation energy.", "Magnetism: no moments survive from a start with parallel spins.", "Band gap (AM05): 3.30 eV, indirect, from a point near k = (0.33, 0.39, 0) to a point near k = (0.47, 0.02, 0). The least direct gap is 3.40 eV, at a point near k = (0.46, 0.01, 0). Spin–orbit coupling, which is left out, may narrow this gap. In our tests on 186 insulators with lead, pooled over methods from PBE and r²SCAN to hybrids and G₀W₀, it took 0.3 eV off the gap in the median, and up to 1.4. Here k is in the reciprocal axes of the conventional cell."]}, "run_times": {"this_calculation": ["VASP, AM05 single point (12 atoms, 32 k-points, spin-polarised, light settings): 49 s on 16 vCPUs (AMD EPYC).", "The learned potential PET-OMat, finite-difference Hessian to precondition DFT's relaxation, 2 runs (12 atoms): 10 s each on 4 vCPUs (AMD EPYC).", "VASP, AM05 relaxation, 2 runs (12 atoms): 3.4 min (32 k-points, 4 steps) and 3.9 min (128 k-points, 3 steps) on 16 vCPUs (AMD EPYC).", "VASP, AM05 single point with band energies (12 atoms, 75 k-points, bands at 86 k-points): 6.3 min on 16 vCPUs (AMD EPYC).", "Together these used 3.9 vCPU-hours."]}}